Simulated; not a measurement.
{"formula": "Hf2TiPd4Sb4", "space_group": "Pm", "property": "relaxed structure and formation energy", "method": {"name": "r²SCAN", "program": "dft", "known_error": "On compounds other than oxides and halides in our tests, it missed measured formation enthalpies by 0.06 eV per atom and volumes by 1.6% on average. Its competing phases and elements may have used any of our builds. Put on one zero, their energies agreed within 0.13 meV per atom in nine of ten, but about one magnetic run in fifty ended in another state."}, "notes": ["A learned potential took the relaxation's first steps, and DFT finished it. No distortion of lower symmetry was looked for, except any that an order of spins or orbitals brings, so the crystal may be unstable against one.", "The values with spin–orbit coupling rest on a further run, with no atom moved and the spins started along c. All the others leave it out.", "The hull is built from a list of measured and predicted phases of these elements, in the same method. Most of those were relaxed by a learned potential and then loosely by DFT, which in a few left the potential's cell as it was.", "In our tests the cohesive energies of 22 transition metals missed by 0.4 eV per atom on average, and a compound carries its elements' errors in proportion.", "The states at the Fermi level are averaged over about 0.1 eV.", "A label such as Hf1 counts that element's sites, in the structure's order.", "Our list of phases has no other structure of this formula, so none was compared."], "caution": "Some of these results are doubtful; see the notes after them.", "values": {"formation_energy_eV_per_atom": -0.63, "energy_above_hull_meV_per_atom": 91, "cohesive_energy_eV_per_atom": 4.63, "band_gap_eV": 0.0, "states_at_fermi_level_per_eV_per_atom": 0.17, "unenhanced_sommerfeld_coefficient_mJ_per_K2_per_mol_of_atoms": 0.4, "density_g_per_cm3": 9.85, "volume_Å3_per_atom": 20.2, "magnetic_order": "antiferromagnetic", "kind_of_order_is_decided_in_this_method": false, "net_moment_μB_per_formula_unit": 0.0, "formation_energy_with_spin_orbit_eV_per_atom": -0.625, "band_gap_with_spin_orbit_eV": 0.0, "states_at_fermi_level_with_spin_orbit_per_eV_per_atom": 0.17, "dimensions_of_bonding": 3, "is_polar": true, "nearest_neighbours_Å": {"Pd–Sb": 2.61, "Ti–Sb": 2.72, "Hf–Pd": 2.92}, "neighbours": {"Hf1": "6 Pd at 2.92 to 3.39 Å, 5 Sb (2 at 2.94, 1 at 2.96 and 2 at 3.08 Å) and 2 Ti at 3.37 and 3.58 Å", "Hf2": "6 Pd at 2.93 to 3.35 Å and 5 Sb (2 at 2.94, 1 at 2.96 and 2 at 3.07 Å)", "Ti": "5 Sb (1 at 2.72, 2 at 2.78 and 2 at 2.90 Å), 6 Pd at 3.02 to 3.51 Å and 2 Hf at 3.37 and 3.58 Å", "Pd1": "4 Sb (1 at 2.61, 2 at 2.65 and 1 at 2.72 Å), 1 Ti at 3.04 Å, 3 Hf (2 at 3.12 and 1 at 3.39 Å) and 2 Pd at 3.15 Å", "Pd2": "4 Sb (1 at 2.64, 2 at 2.68 and 1 at 2.78 Å), 2 Pd at 2.80 Å and 3 Hf (1 at 2.92 and 2 at 2.99 Å)", "Pd3": "4 Sb (1 at 2.63, 2 at 2.73 and 1 at 2.77 Å), 2 Pd at 2.80 Å, 3 Hf (1 at 2.93 and 2 at 3.01 Å) and 2 Ti at 3.32 Å", "Pd4": "4 Sb (2 at 2.65, 1 at 2.67 and 1 at 2.77 Å), 2 Ti at 3.02 Å, 3 Hf (2 at 3.07 and 1 at 3.35 Å) and 2 Pd at 3.15 Å", "Sb1": "4 Pd (1 at 2.61, 2 at 2.73 and 1 at 2.78 Å), 1 Ti at 2.72 Å and 2 Hf at 3.07 Å", "Sb2": "4 Pd (1 at 2.64, 2 at 2.65 and 1 at 2.72 Å) and 3 Hf (2 at 2.94 and 1 at 2.96 Å)", "Sb3": "4 Pd (1 at 2.63, 2 at 2.65 and 1 at 2.77 Å), 2 Ti at 2.90 Å and 3 Hf (2 at 2.94 and 1 at 2.96 Å)", "Sb4": "4 Pd (1 at 2.67, 2 at 2.68 and 1 at 2.77 Å), 2 Ti at 2.78 Å and 2 Hf at 3.08 Å"}, "shortest_distances_of_other_pairs_Å": {"Sb–Sb": 3.77, "Hf–Hf": 3.83}, "lowest_mixture_of_other_formulas": [{"formula": "Hf3Pd4Sb4", "space_group": "I-42m", "share_of_atoms": 0.667, "formation_energy_eV_per_atom": -0.753, "structure_is_from": "OQMD"}, {"formula": "Ti3Pd4Sb4", "space_group": "I-42m", "share_of_atoms": 0.333, "formation_energy_eV_per_atom": -0.656, "structure_is_from": "OQMD"}], "energy_above_that_mixture_meV_per_atom": 91}, "structure": {"cell": {"a": 6.775, "b": 4.131, "c": 7.939, "beta": 90.6}, "sites": [["Hf", "1a", 0, 0, 0], ["Hf", "1b", 0.0847, 0.5, 0.4005], ["Ti", "1a", 0.5147, 0, 0.9014], ["Pd", "1a", 0.3924, 0, 0.2693], ["Pd", "1a", 0.9275, 0, 0.6368], ["Pd", "1b", 0.1654, 0.5, 0.7638], ["Pd", "1b", 0.702, 0.5, 0.1294], ["Sb", "1a", 0.3345, 0, 0.594], ["Sb", "1a", 0.7892, 0, 0.3246], ["Sb", "1b", 0.2972, 0.5, 0.0767], ["Sb", "1b", 0.759, 0.5, 0.7965]], "relaxed_in": "r²SCAN", "before_relaxation": {"source": "a calculated one from the Open Quantum Materials Database", "space_group": "Pm", "cell": {"a": 6.733, "b": 4.143, "c": 8.002, "beta": 90.45}, "sites": [["Hf", "1a", 0, 0, 0], ["Hf", "1b", 0.087, 0.5, 0.3984], ["Ti", "1a", 0.5151, 0, 0.9002], ["Pd", "1a", 0.3895, 0, 0.2672], ["Pd", "1a", 0.929, 0, 0.6361], ["Pd", "1b", 0.172, 0.5, 0.7602], ["Pd", "1b", 0.7053, 0.5, 0.1293], ["Sb", "1a", 0.3416, 0, 0.5922], ["Sb", "1a", 0.7883, 0, 0.3254], ["Sb", "1b", 0.2981, 0.5, 0.0737], ["Sb", "1b", 0.7598, 0.5, 0.7955]]}}, "notes_on_the_results": {"notes": ["The formation energy is relative to hcp Hf, ω-Ti (lower in r²SCAN than its usual form), fcc Pd (ferromagnetic in r²SCAN, unlike the real metal; the moments lower that metal by about 10 meV per Pd atom) and rhombohedral Sb.", "The magnetic order is undecided, since the lowest states are too close to rank with confidence. Only some starts reach its moments, and DFT often gives such a metal moments that the real one lacks, so this one's may not be real."]}, "run_times": {"relaxation_and_ground_state": ["The learned potential PET-MAD, first guess at the structure, which DFT may not use (11 atoms): 10 s on 4 vCPUs (AMD EPYC).", "r²SCAN single point, 6 runs (11 atoms): from 24 s (144 k-points, light settings) to 35 s (192 k-points, light settings) on 4 vCPUs (AMD EPYC), summing to 3.0 min.", "r²SCAN single point, 12 runs: from 17 s (11 atoms, 144 k-points, spin-polarised, light settings) to 2.0 min (22 atoms, 192 k-points, spin-polarised) on 16 vCPUs (AMD EPYC), summing to 8.7 min.", "r²SCAN relaxation, 2 runs (11 atoms, 192 k-points, spin-polarised, 7 steps): 65 to 71 s each on 16 vCPUs (AMD EPYC).", "r²SCAN single point with band energies (22 atoms, 192 k-points, bands at 180 k-points, spin-polarised): 4.1 min on 16 vCPUs (AMD EPYC).", "r²SCAN single point with density of states (22 atoms, 54 k-points, 432-point k-mesh for the density of states, spin-polarised): 2.3 min on 16 vCPUs (AMD EPYC).", "r²SCAN+SOC single point with density of states (22 atoms, 54 k-points, 432-point k-mesh for the density of states): 5.3 min on 16 vCPUs (AMD EPYC).", "Together these used 6.3 vCPU-hours."]}}